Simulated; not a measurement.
{"material": "amorphous Ta₅₀Ti₂₂Ge₂₀Nb₈ oxide", "nominal_atomic_percent": {"Ge": 6.08, "Nb": 2.43, "O": 69.6, "Ta": 15.2, "Ti": 6.69}, "how_its_cells_were_made": "The learned potential PET-MAD-S 1.6 cooled 6 melts of about 102 atoms (starting temperature 3600 to 4400 K) at 79 to 97 K/ps, with its pressure corrected to DFT's, to 45% of their starting temperature, and then to 300 K in a few ps. VASP, in r²SCAN+rVV10 without spin, then relaxed each glass's atoms and volume at 0 K. Springs kept the hot anions from pairing. So fast a quench leaves more disorder than a real glass has, and the composition may really crystallise or unmix.", "cell": "Number 1 of 6. One cell's values scatter about the glass's.", "atoms_in_the_cell": {"Ge": 6, "Nb": 2, "O": 71, "Ta": 16, "Ti": 7}, "structure": {"method": "A learned potential's quench, last relaxed in r²SCAN+rVV10 by our DFT code.", "cubic_cell_side_angstrom": 11.193, "positions_angstrom": {"Ge": [[1.39, 5.49, 3.48], [4.08, 6.1, 1.75], [4.85, 0.11, 2.65], [5.27, 6.44, 7.7], [6.4, 7.11, 0.42], [9.68, 7.53, 1.86]], "Nb": [[0.35, 0.3, 10.3], [1.0, 2.76, 4.9]], "O": [[2.35, 5.81, 1.61], [2.56, 2.81, 5.84], [3.97, 8.76, 4.53], [6.64, 7.53, 2.08], [0.79, 4.94, 5.1], [2.41, 4.03, 3.51], [1.98, 7.28, 6.43], [7.01, 7.04, 4.91], [2.64, 4.84, 7.52], [6.98, 5.5, 0.01], [0.61, 0.98, 5.6], [0.66, 7.99, 8.53], [3.82, 7.05, 8.46], [8.98, 8.98, 1.14], [10.16, 7.89, 3.48], [6.83, 10.99, 7.99], [10.45, 3.23, 4.04], [9.89, 7.05, 6.5], [4.75, 4.47, 1.95], [4.6, 3.8, 10.45], [1.85, 6.3, 10.16], [8.1, 0.61, 1.93], [8.77, 9.27, 6.11], [4.77, 0.66, 6.56], [7.67, 3.62, 3.71], [2.27, 0.6, 10.31], [6.3, 7.84, 7.74], [10.33, 1.48, 11.07], [9.56, 3.16, 8.98], [9.18, 1.27, 6.53], [3.58, 10.94, 1.52], [5.97, 10.0, 2.81], [10.56, 10.51, 7.7], [11.19, 4.36, 10.6], [9.43, 5.66, 4.57], [3.72, 0.24, 4.03], [4.64, 6.91, 0.31], [4.86, 5.63, 6.22], [0.16, 9.17, 5.8], [8.08, 0.02, 10.57], [9.66, 10.94, 4.1], [4.78, 1.23, 9.57], [0.35, 1.48, 8.81], [0.76, 11.07, 1.07], [9.23, 3.19, 1.54], [11.16, 3.28, 6.77], [8.84, 5.99, 1.99], [7.02, 0.63, 4.43], [6.84, 2.45, 6.33], [10.86, 7.21, 0.56], [0.18, 5.38, 8.02], [4.77, 3.3, 4.59], [1.46, 9.85, 3.59], [5.41, 1.79, 2.67], [4.64, 3.08, 7.68], [7.04, 8.36, 10.59], [1.51, 1.67, 3.31], [7.09, 2.73, 8.72], [8.8, 4.39, 6.68], [1.71, 7.16, 3.77], [0.08, 5.13, 2.31], [2.06, 3.2, 9.59], [8.74, 8.79, 8.63], [7.87, 8.89, 3.76], [7.06, 2.69, 0.05], [2.69, 9.96, 6.3], [10.54, 9.88, 10.23], [3.14, 2.42, 1.15], [6.21, 5.32, 8.63], [4.54, 6.8, 3.25], [6.0, 9.55, 5.66]], "Ta": [[0.22, 3.43, 8.75], [7.16, 9.37, 7.14], [10.34, 11.14, 5.88], [5.7, 1.48, 7.95], [2.01, 6.48, 8.19], [1.9, 0.04, 2.48], [10.45, 8.62, 7.57], [9.35, 4.39, 3.0], [0.78, 5.72, 0.35], [5.9, 8.1, 3.79], [6.48, 2.45, 4.49], [1.97, 8.57, 5.05], [8.64, 9.49, 10.51], [6.35, 4.1, 10.08], [3.31, 2.18, 10.47], [8.56, 1.71, 0.55]], "Ti": [[3.9, 3.17, 2.73], [8.01, 10.68, 3.4], [8.57, 2.8, 7.42], [3.87, 4.03, 6.41], [4.19, 10.43, 5.54], [10.43, 5.14, 6.25], [8.89, 7.51, 4.8]]}}, "density": {"method": "The volume that VASP's r²SCAN+rVV10 gave after the learned potential's quench.", "known_error": "It was 4% from the measured density (root mean square) in 45 oxide glasses and dense films.", "g_per_cm3": 5.91}, "thermal_conductivity": {"method": "Calculated by the harmonic theory of Allen and Feldman, in r²SCAN+rVV10 without spin, by our plane-wave PAW DFT code. That relaxed the cell's atoms again at its volume, to 0.003 eV/Å, and found its force constants by perturbation theory, at 500 eV and Γ. They were interpolated to 4×4×4 wavevectors, with the long-ranged forces of the Born charges. A mode's diffusivity sums its couplings to the others by the heat flux, and we gave that sum's delta function a Gaussian's standard deviation of 1.1 meV, which is four spacings of the lower half of the modes. The modes have Bose–Einstein statistics, and the structure is frozen at every temperature. Anharmonicity, the long free paths of sound waves, any electrons' heat and a film's interfaces are left out.", "known_error": "It usually reads low, and it failed its check on films. For about 55 bulk oxide glasses at room temperature, it gave a median 0.8 of the measured value, and 0.65 to 1.1 for eight in ten. About a quarter of those were measured as diffusivities, which we multiplied by our own heat capacities. For 19 oxide and nitride films the median was 0.8 too, but that range was 0.5 to 1.6, and it predicted the changes between one laboratory's films no better than assuming none. In–Zn and In–Ga–Zn oxides read 0.45 to 0.75, and no oxide of Hf or Zr could be checked. Other temperatures are nearly unchecked, and the cold values can be much lower still, as Si₃N₄'s was at 100 K.", "at_300_k_w_per_m_k": 0.707, "along_x_y_and_z_at_300_k_w_per_m_k": [0.707, 0.73, 0.685], "by_temperature_w_per_m_k": {"100 K": 0.366, "150 K": 0.496, "200 K": 0.589, "250 K": 0.657, "300 K": 0.707, "400 K": 0.774, "500 K": 0.813, "600 K": 0.838}}, "dielectric_response": {"method": "Perturbation theory in r²SCAN+rVV10 by our DFT code, on a shifted 2×2×2 mesh, with the ions' part from the harmonic modes at Γ. One soft mode can dominate that part in a cell.", "known_error": "These weren't themselves checked against measurements. In 356 oxide cells both constants were a median 2% above those of a method in VASP, whose static constant erred by about 25% against measured oxides. That one was 1.6 to 1.8 times too high for five of nine films with much La or Zr, and only 0.4 to 0.6 of the four highest measured constants, those of Nb₂O₅, SrTa₂O₆, LaLuO₃ and a bismuth borate.", "electronic_dielectric_constant": 4.2, "static_dielectric_constant": 17.5, "mean_born_charges_e": {"Ge": 3.89, "Nb": 6.58, "O": -2.39, "Ta": 6.19, "Ti": 4.9}}, "run_times": ["r²SCAN+rVV10 relaxation, perturbation theory with a field and Allen–Feldman sums in our DFT code (102 atoms): 579 s on 16 vCPUs (AMD EPYC)."]}